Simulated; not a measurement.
{"formula": "Cs3NaIrO4", "space_group": "C2/c", "property": "refractive index and optical absorption", "method": {"name": "r²SCAN by independent particles, moved to HSE06's gap, without excitons, local fields, phonons or spin–orbit coupling", "program": "dft", "known_error": "We have no test on magnets, and in our tests on 54 other crystals with direct gaps over 1.2 eV, it missed the refractive index measured below the gap by 3% on average."}, "notes": ["Spin–orbit coupling, which is left out, may change the gap and this spectrum.", "The onsets share the error of HSE06's gap. In our one test on a magnet of a 4d or 5d metal HSE06's gap was about 2 eV wider than the measured one, and in 44 magnetic insulators of 3d metals it missed by 0.7 eV on average.", "Coordinates of k are in the reciprocal axes of the conventional cell.", "The remaining notes are on the crystal's structure and ground state.", "The magnetic orders were compared without spin–orbit coupling, which is strong on Ir, and can change which is lowest.", "r²SCAN can choose the wrong magnetic order, or give one to a crystal that really has none."], "caution": "Some of these results are doubtful; see the notes after them.", "structure": {"cell": {"a": 10.879, "b": 11.039, "c": 6.859, "beta": 96.5}, "sites": [["Cs", "4e", 0, 0.0979, 0.25], ["Cs", "8f", 0.1631, 0.4207, 0.4354], ["Na", "4e", 0, 0.7729, 0.25], ["Ir", "4c", 0.25, 0.25, 0], ["O", "8f", 0.0935, 0.3262, 0.0178], ["O", "8f", 0.1656, 0.1141, 0.8733]], "relaxed_in": "r²SCAN", "starting_structure": "a guess, made by putting other elements into another crystal's structure, and relaxing or resizing it with learned potentials"}, "values": {"refractive_index_at_long_wavelengths": 1.91, "electronic_permittivity": 3.63, "refractive_index_at_589_nm": 2.0, "refractive_index_at_589_nm_by_polarisation": {"at 4° from c": 1.85, "along b": 2.03, "nearly perpendicular to the bc plane": 2.1}, "birefringence_at_long_wavelengths": 0.18, "birefringence_at_589_nm": 0.243, "abbe_number": null, "onset_of_direct_absorption_at_1_per_μm_eV": 2.47, "onset_above_band_gap_eV": 0.04, "onset_of_direct_absorption_at_10_per_μm_eV": 4.01, "direct_absorption_at_589_nm_per_μm": 0, "efficiency_of_an_ideal_solar_cell_0.5_μm_thick_by_direct_absorption_percent": 6.5}, "ground_state": {"method": "r²SCAN", "program": "dft", "energy_above_hull_meV_per_atom": 0, "magnetic_order": "antiferromagnetic"}, "notes_on_the_results": {"notes": ["Every transition is moved up by 1.29 eV, which makes the least direct gap 2.47 eV, as in HSE06. The band gap in HSE06 is 2.43 eV, and without phonons nothing is absorbed between the two.", "The transition across r²SCAN's least direct gap, at the zone-boundary point k = (0.5, 0.5, −0.5), is forbidden or nearly so: its Kane energy 2|p|²/m is under 0.01 eV. No transition at that point up to 3.0 eV higher has a mean Kane energy of 1 eV.", "The polarisations' onsets lie close together: their spread, from where one reaches 1 per μm to where all do, is 0.02 eV.", "Up to 9 eV, the mean ε₂, smoothed by 0.1 eV, has peaks of 0.42 at 3.0 eV, 5.0 at 4.2 eV, 3.6 at 5.0 eV and 1.4 at 5.7 eV.", "The mean index doesn't rise from 656 nm to 486, where it is 1.97 and 1.97, so it has no Abbe number.", "Sunlight (AM1.5G) offers 7.1 mA/cm² above the band gap of 2.43 eV, of which a film 500 nm thick on a mirror, with no reflection at its front, absorbs 3.3. With only the radiative loss of a perfect absorber with that gap, a film's efficiency would be 6.5%. That is as uncertain as the absorption near the edge.", "The shift exceeds the gap that it corrects, so the strength of the absorption near the edge is uncertain. Where that absorption is strong, the index is uncertain too, even at long wavelengths. In a magnet one shift for all transitions is crude, and those within an ion's own shell, which colour many such crystals, are missing. If p, d or f levels of Ir form a band edge, spin–orbit coupling mixes them, which can brighten a weak or forbidden transition, though not one that parity forbids.", "The remaining notes are on the crystal's structure and ground state.", "Without a U, the gap in r²SCAN of a compound with moments on an open d shell can be several times too narrow."]}, "run_times": {"this_property": ["HSE06 single point with band energies (18 atoms, 3×3×3 k-mesh, bands at 6 k-points, spin-polarised): 75 s on 16 vCPUs (Intel Xeon).", "r²SCAN single point with independent-particle optics (18 atoms, 108 k-points, 164 bands, k·p interpolation between the k-points, spin-polarised): 58 s on 16 vCPUs (AMD EPYC).", "r²SCAN single point with independent-particle optics (18 atoms, 108 k-points, 1 k-point for the optics, 37 empty bands, spin-polarised): 55 s on 16 vCPUs (AMD EPYC).", "Together these used 50 vCPU-minutes."]}}